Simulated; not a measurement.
{"formula": "KAsIF3", "space_group": "P-1", "property": "spin–orbit splittings at the band edges", "method": {"name": "r²SCAN with spin–orbit coupling", "program": "dft", "known_error": "In our tests on 11 semiconductors with no atom heavier than tellurium, r²SCAN's split-off energies were typically 5% under the measured ones (in Carrier and Wei, arXiv:cond-mat/0403409), while its gaps are usually too narrow, and its spin splittings have had only one test against measurement (Sakano et al., arXiv:1205.3005)."}, "notes": ["The bands, and so the gap, were made self-consistent with spin–orbit coupling, with no atom moved.", "The crystal has an inversion, which with time reversal keeps every level twofold, so no band's spins are split.", "Coordinates of k are in the reciprocal axes of the conventional cell.", "The remaining notes are on the crystal's structure and ground state.", "The gap of a halide in r²SCAN is typically 25 to 35% too narrow, by our tests.", "With spin–orbit coupling a gap in r²SCAN is usually too narrow, so it needn't be nearer the real one than the gap without."], "caution": "The crystal's structure or ground state is in some doubt; see the notes after the results.", "structure": {"cell": {"a": 4.628, "b": 8.314, "c": 8.706, "alpha": 114.08, "beta": 101.03, "gamma": 104.88}, "sites": [["K", "2i", 0.0247, 0.3633, 0.172], ["As", "2i", 0.3263, 0.1835, 0.7266], ["I", "2i", 0.4699, 0.7977, 0.6114], ["F", "2i", 0.2981, 0.1915, 0.9301], ["F", "2i", 0.2551, 0.7166, 0.1744], ["F", "2i", 0.3377, 0.4204, 0.7995]], "relaxed_in": "r²SCAN", "starting_structure": "a calculated one from the Alexandria database"}, "values": {"r²SCAN_gap_without_the_coupling_eV": 3.89, "r²SCAN_gap_with_the_coupling_eV": 3.68, "valence_top_at": "Γ", "conduction_bottom_at": "near k = (−0.33, 0.38, 0.46)", "valence_spin_splitting_meV": 0, "valence_spin_splitting_coefficient_α_eV_Å": 0, "conduction_spin_splitting_meV": 0, "conduction_spin_splitting_coefficient_α_eV_Å": 0}, "ground_state": {"method": "r²SCAN", "program": "dft", "energy_above_hull_meV_per_atom": 0, "magnetic_order": "none"}, "notes_on_the_results": {"notes": ["Without the coupling, the valence edge at Γ has three levels within 243 meV. With it, the second pair of levels there lies 218 meV lower than the first, and the third 361 meV lower. The closest fit to one threefold level has a split-off energy of 188 meV. That doesn't count as a value, since the fit misses one of the levels by 33 meV.", "Without the coupling, the conduction edge isn't a threefold level that lies clear of the other bands, so it gets no split-off energy.", "The remaining notes are on the crystal's structure and ground state.", "The crystal's relaxation moved far from the starting structure."]}, "run_times": {"this_property": ["r²SCAN+SOC single point with band energies (12 atoms, 45 k-points, with a search for the band edges over many further k-points): 15 s on 16 vCPUs (Intel Xeon)."]}}